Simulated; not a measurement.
{"material": "amorphous InGaZnO₄", "defect": "Ni in place of In", "method": "These results are calculated by density functional theory, in the hybrid HSE06 unless a key names another functional. The film is modelled by 6 periodic cells, with no surface, which were chosen from 8 for a low energy and a wide gap. First the learned potential PET-MAD-S 1.6 quenched them from the melt at about 60 K/ps, with springs to keep hot anions from pairing. r²SCAN then aged each by keeping whichever of over 100 local disturbances lowered it, and r²SCAN+rVV10 relaxed it to zero stress. Plain r²SCAN then relaxed its atoms once more. Each site is a random In atom of a cell. The film only relaxes about the defect, and isn't melted or annealed with it, so an impurity that was there during growth may be bonded otherwise. Our plane-wave PAW DFT code relaxed each charge at fixed volume and spin, first in r²SCAN (500 eV) from distorted starts and from the neighbouring charges' structures, and then in HSE06 (450 eV) from the best of those, at the k-point (¼, ¼, ¼), with Γ too for the band edges. Spin–orbit coupling and zero-point motion are left out. Charged cells have Kumagai and Oba's correction, and vertical levels that of Gake et al., both in our own code, with the film's dielectric constants from perturbation theory in r²SCAN, at Γ in one to three of its cells.", "known_error": "In our tests, mostly on vacancies, H and main-group guests in oxides and nitrides, a site's thermodynamic level in HSE06 moved by 0.05 eV in VASP at the same structures (root mean square), by 0.2 in a cell four times as large, and by 0.2 with 60% more starts, which moved a mean of six sites by 0.1. Most hardly moved, and a few by 1 eV or more. Those starts moved HSE06's vertical levels by 0.4 eV, and formation energies in both HSE06 and r²SCAN by 0.2, apart from two sites in Si₃N₄. Where we compared them, HSE06's gaps of such cells lay from about 1.5 eV under measured ones (SiO₂ and AlN) to about 1 over (Nb₂O₅), so whether a level near an edge is in a real film's gap isn't settled.", "check_against_measurements": "In HSE06, eleven vertical levels in amorphous oxides were 0.9 eV from measured absorption, photoemission and detrapping energies (root mean square), which misses our bar of 0.6, though an absorption also has the attraction that these leave out. The error in a change was 1.2 eV, against 2.1 for predicting none. HSE06's thermodynamic levels in two silicate glasses failed against redox potentials in melts: under 80% of pairs were in order, and changes were worse than predicting none. A melt compensates each charge and these cells don't, and the errors follow the defect's charge, by about 1 eV for each unit.", "definitions": "A level is the Fermi level at which two relaxed charges are equal in energy, whatever barrier lies between them. A vertical level keeps the atoms of its first charge, and has no attraction between electron and hole. Each method's edges are its own highest filled and lowest empty levels of the same cell with nothing added. They can be tail states, and they and the film's own traps can lie on the miscoordinated atoms that a fast quench leaves. U is the level at which a charge gains an electron less that at which it loses one. It is given only at sites where every carrier is on or beside the defect, and the spin on the Ni changes in both steps with no bond between anions made or broken, so its mean needn't be the difference of the mean levels. A carrier counts as spread if under about half of it lies in a sphere of 15 atoms' volume. So small a cell can't hold a shallow, hydrogen-like state. A state with no unpaired electron is spin-restricted. Each method has its own state of each charge, which is the lowest that it found, except that one with a spread carrier has to be 0.7 eV lower to count, and one with a carrier trapped elsewhere 0.5 eV. Charges that weren't tried can be lower, as the film itself can trap further carriers. A bond is any contact within 0.45 Å of the covalent radii's sum that no third atom bridges at over 80°. Formation energies have the Fermi level at the method's own valence edge, and exchange atoms with fcc Ni and tetragonal In. They leave out what the glass itself gained, where undoing the defect shows a gain. If the Ni held all the change, its formal valence would be the charge plus 3. An atom's spin or share is that in its Voronoi cell.", "charges_tried": ["+1", "0", "−1", "−2"], "site": "3 of 6", "place_angstrom": [2.09, 1.77, 6.79], "bonds_of_the_In_that_was_there_in_r2scan": "O at 2.13, O at 2.14, O at 2.17, O at 2.19, O at 2.20, O at 2.23 Å", "the_host_cells_atoms_by_number_of_bonds_in_r2scan": {"Ga": {"4": 9, "5": 6}, "In": {"5": 5, "6": 10}, "O": {"3": 24, "4": 36}, "Zn": {"4": 10, "5": 5}}, "structure_before_relaxing_made_from_the_r2scan_host": {"lattice_angstrom": [[11.193, -0.262, -0.136], [-0.263, 10.803, -0.078], [-0.131, -0.079, 10.673]], "positions_angstrom": {"Ga1": [0.13, 7.38, 0.63], "Ga2": [2.57, 9.74, 6.59], "Ga3": [3.86, 1.04, 4.49], "Ga4": [5.54, 6.13, 0.78], "Ga5": [6.96, 1.76, 7.5], "Ga6": [9.32, 9.32, 11.38], "Ga7": [7.17, 3.53, 2.09], "Ga8": [4.3, 9.15, 3.38], "Ga9": [9.48, 0.46, 6.67], "Ga10": [1.56, 3.1, 3.45], "Ga11": [9.74, 8.74, 3.86], "Ga12": [3.21, 8.13, 0.65], "Ga13": [6.94, 7.1, 3.56], "Ga14": [5.36, 2.3, 10.32], "Ga15": [8.97, 8.47, 6.85], "In16": [7.76, 2.2, 4.61], "In17": [4.68, 3.79, 7.03], "In18": [1.55, 6.71, 3.29], "In19": [4.29, 6.9, 5.77], "In20": [10.52, 3.91, 1.05], "In21": [4.56, 4.21, 3.6], "In22": [0.8, 10.43, 9.0], "In23": [10.08, 5.67, 8.34], "In24": [3.47, 1.12, 1.37], "In25": [7.38, 5.16, 6.05], "In26": [1.71, 4.87, 6.41], "In27": [4.36, 10.01, 8.98], "In28": [6.05, 9.75, 5.97], "In29": [10.47, 2.58, 8.89], "O30": [6.67, 5.79, 10.16], "O31": [5.87, 8.57, 9.52], "O32": [6.16, 5.68, 4.44], "O33": [0.9, 1.2, 2.87], "O34": [2.98, 0.22, 8.07], "O35": [9.38, 7.53, 10.98], "O36": [10.04, 7.03, 6.79], "O37": [8.85, 4.21, 4.88], "O38": [2.71, 8.86, 9.72], "O39": [5.22, -0.16, 4.45], "O40": [5.42, 5.82, 7.2], "O41": [2.51, 4.77, 2.8], "O42": [8.6, 4.72, 1.95], "O43": [3.66, 4.84, 5.39], "O44": [9.15, 9.92, 8.02], "O45": [8.77, 7.16, 3.83], "O46": [5.62, 4.69, 1.85], "O47": [3.22, 7.77, 4.12], "O48": [0.42, 6.83, 9.6], "O49": [-0.2, 3.56, 3.12], "O50": [3.35, 2.34, 3.22], "O51": [8.77, 1.85, 7.92], "O52": [-0.13, 6.12, 1.99], "O53": [9.45, 4.27, 9.84], "O54": [0.45, 5.91, 4.91], "O55": [8.03, 5.49, 7.95], "O56": [7.86, 10.2, 0.2], "O57": [9.86, 1.55, 5.19], "O58": [4.2, 8.91, 6.79], "O59": [9.37, 9.59, 5.44], "O60": [5.9, 2.95, 8.68], "O61": [3.92, 3.08, 0.32], "O62": [7.15, 2.77, 0.35], "O63": [11.04, 4.04, 7.35], "O64": [5.83, 8.32, 4.36], "O65": [7.58, 0.6, 5.98], "O66": [0.3, 1.29, 7.91], "O67": [6.65, 3.17, 6.26], "O68": [9.58, 9.92, 2.47], "O69": [3.78, 6.37, 0.36], "O70": [10.19, 1.86, 0.18], "O71": [6.25, 0.13, 8.1], "O72": [2.97, 10.47, 2.74], "O73": [1.63, 8.0, 1.54], "O74": [8.46, 1.89, 2.61], "O75": [1.28, 3.08, 5.32], "O76": [-0.26, 9.97, 10.75], "O77": [1.03, 9.05, 7.35], "O78": [1.89, 1.07, 10.51], "O79": [2.33, 6.77, 6.89], "O80": [4.07, 2.02, 6.03], "O81": [2.71, 3.54, 7.93], "O82": [0.37, 8.59, 4.12], "O83": [4.63, 8.82, 1.57], "O84": [7.16, 8.22, 7.02], "O85": [6.14, 2.79, 3.45], "O86": [6.78, 7.31, 1.72], "O87": [5.08, 0.62, 0.07], "O88": [1.14, 3.99, 0.0], "O89": [2.34, 0.1, 5.33], "Zn90": [9.83, 5.36, 3.58], "Zn91": [2.28, 2.82, 9.67], "Zn92": [7.39, 9.79, 8.87], "Zn93": [10.49, 3.36, 5.53], "Zn94": [0.44, 1.03, 1.0], "Zn95": [2.74, 4.76, 0.84], "Zn96": [8.29, 6.26, 0.84], "Zn97": [6.44, 6.92, 8.48], "Zn98": [6.34, 9.05, 0.74], "Zn99": [7.48, 4.16, 9.4], "Zn100": [1.2, 10.24, 3.52], "Zn101": [8.39, 1.27, 0.77], "Zn102": [10.22, 1.29, 3.25], "Zn103": [0.48, 7.66, 5.94], "Zn104": [1.86, 7.53, 8.55], "Ni105": [2.09, 1.77, 6.79]}}, "gap_in_hse06_ev": 2.7, "gap_in_r2scan_ev": 1.5, "levels": [{"charges": "+1/0", "above_valence_edge_in_hse06_ev": 0.59, "below_conduction_edge_in_hse06_ev": 2.11, "above_valence_edge_in_r2scan_ev": 0.4}, {"charges": "0/−1", "above_valence_edge_in_hse06_ev": 1.4, "below_conduction_edge_in_hse06_ev": 1.3, "above_valence_edge_in_r2scan_ev": 0.97}, {"charges": "−1/−2", "above_valence_edge_in_hse06_ev": null, "below_conduction_edge_in_hse06_ev": null, "notes_on_hse06": ["Here there is no value, as a carrier is spread over the cell at charge −2."]}], "vertical_levels": [{"from_charge": "+1", "to_charge": "0", "above_valence_edge_in_hse06_ev": 1.83, "below_conduction_edge_in_hse06_ev": 0.87}, {"from_charge": "0", "to_charge": "−1", "above_valence_edge_in_hse06_ev": 2.86, "below_conduction_edge_in_hse06_ev": -0.16, "notes_on_hse06": ["Here it lies within the conduction band."]}, {"from_charge": "−1", "to_charge": "0", "above_valence_edge_in_hse06_ev": 0.18, "below_conduction_edge_in_hse06_ev": 2.52}], "u_by_charge_in_hse06_ev": {"0": 0.81}, "states_in_hse06": [{"charge": "+1", "unpaired_electrons": 0, "carriers": "on or beside the defect", "lowest_of_the_charges_tried_at_fermi_levels": "below 0.59 eV", "formation_energy_in_r2scan_ev": 1.77, "correction_included_in_hse06_ev": 0.05, "bonds_of_the_added_Ni": "O at 1.81, O at 1.88, O at 1.90, O at 1.92, O at 1.94, O at 2.00 Å", "other_minima": [{"uncorrected_energy_over_this_in_hse06_ev": 0.08, "unpaired_electrons": 2, "carriers": "some trapped elsewhere in the film"}, {"uncorrected_energy_over_this_in_hse06_ev": 0.43, "unpaired_electrons": 4, "carriers": "some trapped elsewhere in the film"}], "unpaired_electrons_tried_in_either_method": [0, 2, 4], "starts": {"HSE06": 3, "r²SCAN": 20}, "largest_force_ev_per_angstrom": 0.023, "relaxed_positions_of_atoms_that_moved_over_0.15_angstrom": {"Ga2": [2.78, 9.91, 6.46], "Ga3": [3.58, 1.02, 4.49], "Ga9": [9.27, 0.37, 6.5], "Ga13": [6.9, 7.29, 3.6], "In19": [4.17, 6.81, 5.96], "In22": [0.9, 10.49, 8.89], "O32": [6.04, 5.99, 4.58], "O34": [3.04, 0.47, 7.9], "O39": [4.48, -0.47, 5.13], "O40": [5.35, 5.73, 7.33], "O44": [9.03, 9.93, 7.89], "O58": [4.2, 8.77, 7.05], "O59": [9.25, 9.54, 5.36], "O64": [6.03, 8.83, 4.07], "O65": [7.4, 0.6, 5.88], "O66": [0.57, 1.44, 7.9], "O68": [9.75, 9.91, 2.43], "O72": [2.99, 10.55, 2.89], "O75": [1.34, 2.91, 5.45], "O76": [-0.31, 10.05, 10.54], "O77": [1.26, 9.11, 7.28], "O79": [2.27, 6.62, 6.98], "O80": [3.82, 2.05, 6.02], "O81": [2.62, 3.26, 7.83], "O84": [7.12, 8.05, 6.88], "O89": [2.02, 0.38, 5.49]}}, {"charge": "0", "unpaired_electrons": 1, "carriers": "on or beside the defect", "lowest_of_the_charges_tried_at_fermi_levels": "above 0.59 eV and below 1.40 eV", "formation_energy_in_r2scan_ev": 2.17, "bonds_of_the_added_Ni": "O at 1.83, O at 1.90, O at 1.97, O at 1.98, O at 2.16, O at 2.19 Å", "atoms_with_most_spin": [{"atom": "Ni105", "spin": 0.98}], "other_minima": [{"uncorrected_energy_over_this_in_hse06_ev": 0.38, "unpaired_electrons": 3}], "unpaired_electrons_tried_in_either_method": [1, 3], "starts": {"HSE06": 2, "r²SCAN": 16}, "largest_force_ev_per_angstrom": 0.01, "relaxed_positions_of_atoms_that_moved_over_0.15_angstrom": {"Ga2": [2.81, 9.9, 6.5], "Ga3": [3.58, 1.04, 4.54], "Ga9": [9.24, 0.36, 6.48], "Ga13": [6.91, 7.3, 3.58], "In19": [4.18, 6.81, 5.94], "In22": [1.01, 10.46, 8.93], "O32": [6.06, 6.0, 4.57], "O34": [3.19, 0.28, 8.05], "O39": [4.51, -0.45, 5.14], "O40": [5.37, 5.72, 7.32], "O44": [9.03, 9.92, 7.87], "O51": [8.77, 1.8, 7.77], "O58": [4.24, 8.71, 7.0], "O59": [9.24, 9.53, 5.35], "O64": [6.04, 8.84, 4.06], "O65": [7.39, 0.59, 5.87], "O66": [0.67, 1.46, 8.02], "O72": [3.0, 10.57, 2.91], "O76": [-0.28, 10.04, 10.55], "O77": [1.26, 9.09, 7.28], "O78": [2.01, 0.97, 10.59], "O79": [2.27, 6.61, 6.96], "O80": [3.84, 2.07, 6.06], "O81": [2.66, 3.35, 7.86], "O84": [7.13, 8.04, 6.88], "O89": [2.05, 0.35, 5.52], "Zn100": [1.1, 10.36, 3.62]}}, {"charge": "−1", "unpaired_electrons": 2, "carriers": "on or beside the defect", "lowest_of_the_charges_tried_at_fermi_levels": "above 1.40 eV", "formation_energy_in_r2scan_ev": 3.14, "correction_included_in_hse06_ev": 0.21, "bonds_of_the_added_Ni": "O at 2.00, O at 2.07, O at 2.10, O at 2.15, O at 2.19, O at 2.27 Å", "atoms_with_most_spin": [{"atom": "Ni105", "spin": 1.73}], "unpaired_electrons_tried_in_either_method": [0, 2], "starts": {"HSE06": 1, "r²SCAN": 14}, "largest_force_ev_per_angstrom": 0.012, "relaxed_positions_of_atoms_that_moved_over_0.15_angstrom": {"Ga3": [3.82, 1.14, 4.62], "O32": [6.12, 5.84, 4.49], "O64": [5.99, 8.57, 4.16], "O72": [2.91, 10.35, 2.61]}}, {"charge": "−2", "unpaired_electrons": 3, "carriers": "some spread over the cell", "bonds_of_the_added_Ni": "O at 2.01, O at 2.06, O at 2.10, O at 2.15, O at 2.19, O at 2.27 Å", "atoms_with_most_spin": [{"atom": "Ni105", "spin": 1.73}], "other_minima": [{"uncorrected_energy_over_this_in_hse06_ev": 0.0, "unpaired_electrons": 1}], "unpaired_electrons_tried_in_either_method": [1, 3], "starts": {"HSE06": 4, "r²SCAN": 15}, "largest_force_ev_per_angstrom": 0.017, "relaxed_positions_of_atoms_that_moved_over_0.15_angstrom": {"Ga3": [3.82, 1.14, 4.62], "O32": [6.11, 5.86, 4.49], "O64": [6.03, 8.61, 4.11], "O72": [2.92, 10.35, 2.61], "O84": [7.12, 8.18, 6.88]}}]}